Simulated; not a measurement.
{"material": "amorphous Sc₂Ti₂O₇ on monolayer MoS₂", "family": "amorphous insulators on monolayer channels", "design": {"channel": "MoS2", "host": "Ti", "guest": "Sc", "share": 0.5, "nitrogen": 0}, "what": "one periodic stack of amorphous Sc₂Ti₂O₇ and monolayer MoS₂, with two interfaces", "formula": "Mo12Sc22Ti22H8O81S24", "method": "A stack is periodic, with one perfect trigonal prismatic sheet of 12 formula units between the two faces of a film of the insulator. The film was melted and quenched alone by the learned potential PET-MAD, with every mass set to 25 u, and four hydrogens on each face, which extra anions balance (two H₂O in an oxide). Restraints kept it within 21 Å, the anions apart, and each hydrogen on an anion near its face. That potential, with D3's dispersion, laid the sheet on the film and set the stack's height. Then r²SCAN+rVV10 relaxed its atoms for up to about eight steps at Γ, and r²SCAN at one other k-point lined up the sheet and the film's middle by the potentials at their atoms. The insulator's edges are medians over 6 cells of the glass alone, which PET-MAD quenched and r²SCAN relaxed. They are from PBE0 with 1/ε∞ of exact exchange, in one snapshot of PET-MAD's zero-point and 300 K vibrations. The sheet is cut from the 2H crystal, as r²SCAN+rVV10 relaxes that. Its edges are the free sheet's in HSE06, each moved as spin–orbit coupling moves r²SCAN's. The code is our DFT code, but for the crystal, the spin–orbit shifts and the glass's ε∞, which are VASP's.", "check_against_measurements": {"summary": "This method failed its check, against 20 barriers for holes by photoemission on MoS₂ and WS₂ of one or more layers. A change of insulator was 1.31 eV off (root mean square), where 0.5 was allowed and predicting no change gives 1.28. The values were 1.0 eV off, and the worst, one each of TiO₂ and ZnO, 2.5 eV. Three changes of channel on silica were 0.95 eV off, against 0.57. Six conduction edges by internal photoemission were from 0.4 eV too low to 1.4 eV too high. These figures are from before hydrogen was tethered to the anions in the melt. The channel's gap, which the barrier for electrons subtracts, is unchecked, as are the density, the permittivity and the bonds.", "properties": {}}, "caveats": ["The barriers rest on the dipoles of the film's faces, which the potential and the assumed amount of hydrogen set, and the standard errors leave that out. The potential feels no long-range field, and nothing keeps a film unpolarised. So a stack's barriers are for the film's middle, between faces whose own can differ by 2 eV. An insulator that is grown on a sheet may meet it quite differently, and its screening of the sheet's gap isn't included.", "A stack has a gap if r²SCAN gives it over 0.3 eV at its one k-point. The others are averaged in, and the mean is unsound if they are the majority.", "By our own rule, a cell is partly crystallised if its cations' strongest Bragg peak is over half a perfect crystal's. Glassy ones have 0.15 to 0.4 of it, and some lie between.", "The hybrid's gaps of these glasses can miss those of real films by about 2 eV either way. Silica's is 9.9 eV against a measured 8.9 (Afanas'ev and Stesmans, 2000).", "The quick quench leaves defects in some films, such as molecules of water, or silicon with under four anions."], "against_photoemission": "This very pair wasn't compared. In the check's TiO₂ on monolayer MoS₂, the barrier for holes is within 0.1 eV of one group's measured value. In the check's TiO₂ on multilayer MoS₂, the barrier for holes is 2.49 eV above one group's measured value. Those two groups' measurements conflict by about 2.5 eV, once the calculated change with thickness is allowed for. This design may miss by another amount.", "this_stack": {"electron_barrier_ev": 1.504, "hole_barrier_ev": 1.494, "r2scan_gap_at_one_k_point_ev": 2.093}, "mean_of_all_stacks": {"electron_barrier_ev": 1.314, "hole_barrier_ev": 1.682, "percent_with_a_gap": 100.0}, "partly_crystallised": false, "strongest_bragg_peak_of_the_cations": 0.223, "closest_pair_across_without_hydrogen": {"atoms": "S–O", "angstrom": 2.97}, "hydrogens_on_no_anion": 0, "oxygens_with_two_or_more_hydrogens": 0, "quench_ps": 14.7, "structure_from_learned_potential": {"lattice_angstrom": [[11.0, 0.0, 0.0], [-5.5, 9.526, 0.0], [0.0, 0.0, 23.253]], "sites_fractional": [["Mo", 0.1554, 0.6571, 0.0647], ["S", 0.8223, 0.3234, 0.9985], ["S", 0.8234, 0.3248, 0.1322], ["Mo", 0.3229, 0.9896, 0.0663], ["S", 0.988, 0.6557, 0.998], ["S", 0.9889, 0.6564, 0.1321], ["Mo", 0.1557, 0.1577, 0.0664], ["S", 0.8217, 0.8225, 0.9986], ["S", 0.8226, 0.8237, 0.1325], ["Mo", 0.3238, 0.4911, 0.0668], ["S", 0.9896, 0.1559, 0.9987], ["S", 0.9862, 0.1548, 0.1322], ["Mo", 0.4895, 0.8234, 0.0656], ["S", 0.1583, 0.49, 0.9991], ["S", 0.1555, 0.4923, 0.1315], ["Mo", 0.4891, 0.3247, 0.0671], ["S", 0.1565, 0.9908, 0.0001], ["S", 0.1551, 0.9892, 0.1325], ["Mo", 0.656, 0.6568, 0.066], ["S", 0.3233, 0.3259, 0.0006], ["S", 0.3214, 0.3239, 0.134], ["Mo", 0.8215, 0.989, 0.0653], ["S", 0.4894, 0.6563, 0.9993], ["S", 0.4906, 0.6584, 0.1331], ["Mo", 0.6566, 0.1567, 0.0658], ["S", 0.3233, 0.8245, 0.9984], ["S", 0.3209, 0.8214, 0.1321], ["Mo", 0.8226, 0.4901, 0.0653], ["S", 0.4889, 0.1586, 0.0], ["S", 0.4901, 0.1569, 0.1331], ["Mo", 0.9879, 0.8218, 0.0654], ["S", 0.6547, 0.4896, 0.9993], ["S", 0.6578, 0.4918, 0.133], ["Mo", 0.989, 0.323, 0.0652], ["S", 0.6558, 0.9903, 0.9984], ["S", 0.6561, 0.9899, 0.1324], ["O", 0.3052, 0.5578, 0.7449], ["O", 0.5148, 0.804, 0.7908], ["O", 0.0228, 0.9151, 0.7461], ["O", 0.3483, 0.0024, 0.351], ["O", 0.4894, 0.4351, 0.444], ["O", 0.9137, 0.3238, 0.3372], ["O", 0.7002, 0.3187, 0.5586], ["Sc", 0.136, 0.6823, 0.5974], ["Sc", 0.0671, 0.6565, 0.8401], ["O", 0.5514, 0.3024, 0.797], ["Ti", 0.9582, 0.8736, 0.4774], ["O", 0.7333, 0.1754, 0.2589], ["O", 0.3709, 0.4481, 0.8306], ["O", 0.6099, 0.8283, 0.5488], ["Ti", 0.4578, 0.0748, 0.4106], ["O", 0.2502, 0.1264, 0.695], ["Sc", 0.3408, 0.2715, 0.7684], ["Sc", 0.3321, 0.2293, 0.6158], ["O", 0.7718, 0.459, 0.4664], ["O", 0.5985, 0.7336, 0.6939], ["O", 0.1025, 0.6132, 0.511], ["Ti", 0.1652, 0.4228, 0.6901], ["O", 0.8708, 0.0855, 0.4234], ["O", 0.8566, 0.9481, 0.5191], ["Ti", 0.3839, 0.999, 0.5349], ["O", 0.1872, 0.5466, 0.6331], ["O", 0.8272, 0.8162, 0.4178], ["O", 0.044, 0.433, 0.76], ["O", 0.4293, 0.5443, 0.3416], ["Sc", 0.7478, 0.4407, 0.6359], ["Ti", 0.4741, 0.7995, 0.6182], ["Sc", 0.6223, 0.9499, 0.7267], ["O", 0.0857, 0.2718, 0.8627], ["Sc", 0.7653, 0.7882, 0.5825], ["Sc", 0.9088, 0.9759, 0.3563], ["Sc", 0.9108, 0.4182, 0.5249], ["O", 0.0138, 0.7594, 0.4334], ["O", 0.5673, 0.2732, 0.3786], ["O", 0.9252, 0.3501, 0.4447], ["Ti", 0.0085, 0.2684, 0.4042], ["O", 0.1784, 0.8837, 0.5335], ["Ti", 0.2605, 0.4549, 0.5652], ["Sc", 0.6918, 0.9777, 0.4766], ["O", 0.5703, 0.0417, 0.5226], ["O", 0.6551, 0.6136, 0.528], ["O", 0.7989, 0.4582, 0.7241], ["Ti", 0.5308, 0.5394, 0.654], ["Ti", 0.5212, 0.1161, 0.8005], ["O", 0.3331, 0.5669, 0.4944], ["Ti", 0.7189, 0.4856, 0.7868], ["O", 0.1947, 0.6869, 0.3886], ["O", 0.3224, 0.3335, 0.5405], ["Ti", 0.1659, 0.4411, 0.8168], ["O", 0.9369, 0.8225, 0.3195], ["O", 0.05, 0.4736, 0.8758], ["O", 0.4529, 0.6125, 0.5972], ["Sc", 0.6008, 0.4092, 0.5098], ["Ti", 0.8951, 0.1979, 0.2789], ["O", 0.1304, 0.2845, 0.4581], ["O", 0.9344, 0.5327, 0.6004], ["O", 0.0423, 0.1769, 0.3337], ["O", 0.7299, 0.2482, 0.6575], ["O", 0.8301, 0.1663, 0.546], ["O", 0.2624, 0.1765, 0.8922], ["O", 0.1379, 0.8426, 0.8802], ["Ti", 0.0714, 0.9177, 0.5984], ["O", 0.4188, 0.1585, 0.4792], ["Sc", 0.2912, 0.2444, 0.4571], ["O", 0.8241, 0.9877, 0.7336], ["O", 0.3536, 0.8991, 0.4556], ["Ti", 0.273, 0.0193, 0.8741], ["O", 0.6214, 0.9795, 0.6376], ["Sc", 0.7777, 0.3629, 0.3956], ["O", 0.5572, 0.7723, 0.4417], ["Sc", 0.808, 0.7957, 0.7167], ["O", 0.9153, 0.5507, 0.3578], ["O", 0.3854, 0.7786, 0.6853], ["Ti", 0.3326, 0.7517, 0.764], ["O", 0.8524, 0.5351, 0.837], ["Sc", 0.3683, 0.6513, 0.3975], ["O", 0.2841, 0.3812, 0.6458], ["O", 0.3526, 0.8172, 0.5732], ["Ti", 0.0689, 0.5322, 0.3386], ["O", 0.0777, 0.3616, 0.5534], ["O", 0.2923, 0.0673, 0.7959], ["O", 0.6797, 0.5587, 0.3495], ["Sc", 0.8496, 0.2947, 0.7264], ["O", 0.4865, 0.4512, 0.7242], ["Ti", 0.188, 0.9375, 0.7295], ["O", 0.1414, 0.8462, 0.6522], ["Ti", 0.6849, 0.1472, 0.5873], ["O", 0.176, 0.4497, 0.3662], ["O", 0.4276, 0.3502, 0.2804], ["O", 0.1257, 0.1019, 0.5861], ["O", 0.2512, 0.6446, 0.832], ["Sc", 0.6029, 0.9982, 0.3114], ["Sc", 0.2431, 0.3441, 0.3109], ["Sc", 0.2915, 0.8233, 0.3079], ["O", 0.0994, 0.0436, 0.4652], ["O", 0.7103, 0.6513, 0.7831], ["O", 0.9329, 0.7807, 0.5519], ["Sc", 0.014, 0.1576, 0.5255], ["O", 0.6206, 0.0696, 0.3972], ["O", 0.4457, 0.9473, 0.2496], ["O", 0.9194, 0.9101, 0.6427], ["O", 0.7853, 0.9998, 0.3018], ["Ti", 0.8605, 0.6893, 0.3703], ["O", 0.1443, 0.6302, 0.2769], ["O", 0.0842, 0.3252, 0.2461], ["O", 0.4349, 0.972, 0.7495], ["O", 0.731, 0.6306, 0.6492], ["Ti", 0.5084, 0.4024, 0.3655], ["Sc", 0.5097, 0.6213, 0.7754], ["Sc", 0.0243, 0.1022, 0.7036], ["O", 0.454, 0.0478, 0.8722], ["O", 0.4473, 0.8011, 0.3352], ["O", 0.5387, 0.3972, 0.6131], ["O", 0.1672, 0.7715, 0.7644], ["Ti", 0.1654, 0.7582, 0.4629], ["O", 0.9897, 0.2585, 0.6763], ["O", 0.3071, 0.2657, 0.3723], ["O", 0.1637, 0.2761, 0.7558], ["Ti", 0.5243, 0.6625, 0.5057], ["O", 0.4078, 0.0997, 0.5972], ["O", 0.6964, 0.1451, 0.7773], ["H", 0.1016, 0.3927, 0.2158], ["H", 0.4889, 0.4011, 0.248], ["H", 0.5052, 0.6082, 0.3172], ["H", 0.4537, 0.0233, 0.2263], ["H", 0.9663, 0.3879, 0.8862], ["H", 0.1884, 0.2021, 0.8915], ["H", 0.3782, 0.4199, 0.8692], ["H", 0.054, 0.1947, 0.8361]]}, "structure_after_r2scan": {"lattice_angstrom": [[11.0, 0.0, 0.0], [-5.5, 9.526, 0.0], [0.0, 0.0, 23.253]], "sites_fractional": [["Mo", 0.1167, 0.6554, 0.0716], ["S", 0.7841, 0.3208, 0.0042], ["S", 0.7836, 0.3216, 0.1387], ["Mo", 0.2835, 0.9876, 0.0722], ["S", 0.9503, 0.6547, 0.0041], ["S", 0.9499, 0.6539, 0.1391], ["Mo", 0.1169, 0.1546, 0.0725], ["S", 0.7833, 0.82, 0.0045], ["S", 0.7833, 0.8209, 0.1392], ["Mo", 0.2844, 0.4883, 0.0728], ["S", 0.9507, 0.1541, 0.0046], ["S", 0.9476, 0.1521, 0.139], ["Mo", 0.4503, 0.8212, 0.0719], ["S", 0.1182, 0.4879, 0.0055], ["S", 0.1162, 0.4893, 0.1381], ["Mo", 0.4503, 0.3211, 0.0721], ["S", 0.1159, 0.9873, 0.0057], ["S", 0.1166, 0.9872, 0.1396], ["Mo", 0.6169, 0.6544, 0.072], ["S", 0.2837, 0.3227, 0.0056], ["S", 0.2845, 0.321, 0.1396], ["Mo", 0.783, 0.9868, 0.0714], ["S", 0.4501, 0.6541, 0.0049], ["S", 0.4512, 0.6555, 0.1398], ["Mo", 0.6175, 0.1541, 0.0717], ["S", 0.2842, 0.8215, 0.0046], ["S", 0.283, 0.8207, 0.139], ["Mo", 0.7841, 0.4877, 0.0714], ["S", 0.4502, 0.1546, 0.005], ["S", 0.4511, 0.1544, 0.1391], ["Mo", 0.9498, 0.8204, 0.0721], ["S", 0.6163, 0.4876, 0.0046], ["S", 0.6179, 0.488, 0.139], ["Mo", 0.9497, 0.3205, 0.0718], ["S", 0.6166, 0.9872, 0.0042], ["S", 0.6175, 0.9873, 0.1385], ["O", 0.3098, 0.5577, 0.7425], ["O", 0.5212, 0.8053, 0.7877], ["O", 0.0262, 0.9128, 0.7441], ["O", 0.3426, 0.9925, 0.3557], ["O", 0.5012, 0.4246, 0.4406], ["O", 0.9283, 0.3241, 0.3353], ["O", 0.7076, 0.3197, 0.5571], ["Sc", 0.138, 0.6803, 0.5975], ["Sc", 0.0758, 0.6571, 0.8389], ["O", 0.5562, 0.3039, 0.7935], ["Ti", 0.9796, 0.8692, 0.4765], ["O", 0.7529, 0.1604, 0.257], ["O", 0.3782, 0.4472, 0.8272], ["O", 0.6203, 0.8324, 0.5476], ["Ti", 0.4681, 0.0684, 0.4096], ["O", 0.2497, 0.1245, 0.6903], ["Sc", 0.3464, 0.2728, 0.7633], ["Sc", 0.3396, 0.2322, 0.6113], ["O", 0.7841, 0.4622, 0.4655], ["O", 0.6041, 0.7331, 0.6913], ["O", 0.1124, 0.6145, 0.512], ["Ti", 0.1723, 0.4243, 0.6874], ["O", 0.8915, 0.0988, 0.4292], ["O", 0.8712, 0.9429, 0.5165], ["Ti", 0.3892, 0.9968, 0.5323], ["O", 0.1927, 0.5477, 0.6314], ["O", 0.8412, 0.8099, 0.419], ["O", 0.0494, 0.4346, 0.7591], ["O", 0.4495, 0.5426, 0.3416], ["Sc", 0.7526, 0.4406, 0.635], ["Ti", 0.4789, 0.8001, 0.6158], ["Sc", 0.6275, 0.9518, 0.7244], ["O", 0.0938, 0.2719, 0.8609], ["Sc", 0.7789, 0.7919, 0.5796], ["Sc", 0.949, 0.9858, 0.3651], ["Sc", 0.9178, 0.4203, 0.5229], ["O", 0.0246, 0.7501, 0.4318], ["O", 0.583, 0.2638, 0.3767], ["O", 0.9445, 0.3632, 0.4423], ["Ti", 0.0284, 0.2798, 0.4033], ["O", 0.1838, 0.8925, 0.5245], ["Ti", 0.2686, 0.4526, 0.5599], ["Sc", 0.6994, 0.9796, 0.4738], ["O", 0.578, 0.0436, 0.5206], ["O", 0.6634, 0.6156, 0.5266], ["O", 0.8062, 0.4608, 0.7227], ["Ti", 0.5396, 0.5447, 0.6512], ["Ti", 0.5294, 0.1195, 0.7985], ["O", 0.344, 0.5711, 0.4903], ["Ti", 0.7267, 0.4867, 0.7859], ["O", 0.2098, 0.6865, 0.3861], ["O", 0.3464, 0.3431, 0.5365], ["Ti", 0.1717, 0.441, 0.8147], ["O", 0.9603, 0.8305, 0.3209], ["O", 0.0609, 0.4759, 0.8755], ["O", 0.4566, 0.6127, 0.5946], ["Sc", 0.6097, 0.4119, 0.5088], ["Ti", 0.9151, 0.1915, 0.2807], ["O", 0.1497, 0.2903, 0.4571], ["O", 0.9395, 0.529, 0.5998], ["O", 0.065, 0.185, 0.3366], ["O", 0.7327, 0.2473, 0.6565], ["O", 0.8342, 0.163, 0.544], ["O", 0.263, 0.1686, 0.8976], ["O", 0.1476, 0.8428, 0.8796], ["Ti", 0.0827, 0.9246, 0.5961], ["O", 0.4222, 0.1486, 0.4759], ["Sc", 0.3008, 0.2393, 0.4534], ["O", 0.8273, 0.9856, 0.7313], ["O", 0.3694, 0.8902, 0.4558], ["Ti", 0.279, 0.0204, 0.8714], ["O", 0.6245, 0.9798, 0.6357], ["Sc", 0.7954, 0.3744, 0.3925], ["O", 0.573, 0.7735, 0.4397], ["Sc", 0.8149, 0.7953, 0.7142], ["O", 0.9364, 0.5563, 0.3541], ["O", 0.3924, 0.7789, 0.6837], ["Ti", 0.3388, 0.7544, 0.7617], ["O", 0.8607, 0.5352, 0.8357], ["Sc", 0.3832, 0.6507, 0.395], ["O", 0.2848, 0.3776, 0.6414], ["O", 0.3548, 0.818, 0.5722], ["Ti", 0.0859, 0.534, 0.3347], ["O", 0.0852, 0.3582, 0.551], ["O", 0.2931, 0.0711, 0.794], ["O", 0.699, 0.5476, 0.3486], ["Sc", 0.8556, 0.297, 0.7249], ["O", 0.4893, 0.4532, 0.7204], ["Ti", 0.1924, 0.938, 0.7273], ["O", 0.1511, 0.8495, 0.6498], ["Ti", 0.6897, 0.1481, 0.5854], ["O", 0.1952, 0.4544, 0.364], ["O", 0.4469, 0.3515, 0.2772], ["O", 0.1395, 0.1046, 0.5732], ["O", 0.2588, 0.6458, 0.8293], ["Sc", 0.6252, 0.9882, 0.3119], ["Sc", 0.2625, 0.3468, 0.3091], ["Sc", 0.3063, 0.8275, 0.3064], ["O", 0.1004, 0.0353, 0.4465], ["O", 0.715, 0.6502, 0.78], ["O", 0.9458, 0.7772, 0.5538], ["Sc", 0.0112, 0.1547, 0.5181], ["O", 0.6274, 0.0518, 0.3965], ["O", 0.4648, 0.9661, 0.2546], ["O", 0.9331, 0.9212, 0.6399], ["O", 0.8139, 0.0013, 0.3102], ["Ti", 0.8772, 0.6915, 0.3691], ["O", 0.1623, 0.6353, 0.2737], ["O", 0.1035, 0.3246, 0.2469], ["O", 0.4388, 0.9746, 0.7483], ["O", 0.7415, 0.6355, 0.6472], ["Ti", 0.5238, 0.3943, 0.3627], ["Sc", 0.5149, 0.6219, 0.773], ["Sc", 0.0263, 0.1032, 0.7027], ["O", 0.4615, 0.0531, 0.8699], ["O", 0.4589, 0.795, 0.3311], ["O", 0.5477, 0.3999, 0.6118], ["O", 0.1724, 0.7728, 0.7627], ["Ti", 0.1803, 0.7538, 0.4603], ["O", 0.9941, 0.2597, 0.6754], ["O", 0.3235, 0.262, 0.369], ["O", 0.1691, 0.2771, 0.7539], ["Ti", 0.5347, 0.6675, 0.5045], ["O", 0.4138, 0.1006, 0.5942], ["O", 0.7025, 0.1451, 0.7751], ["H", 0.1154, 0.3942, 0.2184], ["H", 0.5106, 0.4107, 0.2476], ["H", 0.5252, 0.6064, 0.317], ["H", 0.4807, 0.0538, 0.2386], ["H", 0.9766, 0.391, 0.8863], ["H", 0.1931, 0.1994, 0.8949], ["H", 0.3885, 0.4205, 0.8658], ["H", 0.0678, 0.1967, 0.8336]]}, "definitions": "The barrier for holes is the channel's valence edge less the insulator's, and that for electrons is the insulator's conduction edge less the channel's. By our own rule, the glass's valence edge passes over one filled level for every 20 anions, which in oxides usually puts it 0.2 to 0.7 eV under the highest, and with nitrogen can put it further. Its conduction edge passes over up to as many empty levels that are spread over fewer than ten atoms.", "run_times": ["r²SCAN and HSE06 on the channel in our DFT code, 2 runs (3 to 12 atoms): 8 to 30 s each on 16 vCPUs (AMD EPYC, Intel Xeon).", "melt, quench and vibrations of the glass with PET-MAD, 6 runs (110 atoms): 2,311 to 3,301 s each on 4 vCPUs (AMD EPYC).", "r²SCAN relaxation of the glass in our DFT code, 6 runs (110 atoms): 186 to 826 s each on 16 vCPUs (AMD EPYC, Intel Xeon).", "levels of the glass in our DFT code, once with HSE06 and twice with dielectric-dependent PBE0, 6 runs (110 atoms): 238 to 871 s each on 16 vCPUs (AMD EPYC, Intel Xeon).", "melt and quench of the film with PET-MAD, 16 runs (133 atoms): 945 to 2,440 s each on 4 vCPUs (AMD EPYC, Intel Xeon).", "relaxation of the sheet on the film with PET-MAD and D3, 16 runs (169 atoms): 344 to 1,598 s each on 4 vCPUs (AMD EPYC, Intel Xeon).", "r²SCAN+rVV10 relaxation of the stack in our DFT code, 16 runs (169 atoms): 71 to 302 s each on 16 vCPUs (AMD EPYC, Intel Xeon)."]}